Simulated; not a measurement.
{"formula": "Ti2AlC", "space_group": "P6_3/mmc", "property": "optical response and colour of a metal", "method": {"name": "r²SCAN", "program": "dft", "known_error": "In our tests on 21 metals, its reflectance near 633 nm missed the measured one by 4 percentage points in the median, but by 19 to 28 in copper, TiN and AuAl₂, and in an earlier test by 38 in VN."}, "notes": ["The spectrum is that of independent particles, without local fields or spin–orbit coupling. The free electrons' damping isn't calculated, but taken as 0.1 eV. The transitions between bands are smeared by 0.1 eV, and their lifetimes, which would smooth peaks and dips, are left out.", "A reflectance is a flat surface's at normal incidence, and the colour is that of its mirror reflection in daylight. They and ε are means over polarisations. The film is free-standing and has that mean ε, and the sunlight is AM1.5G. The sphere is far smaller than the wavelength, and a value for a range is a mean over photon energy. The dip is the lowest clear local minimum from 390 to 750 nm, and its place is only rough.", "The lowest plasmon is taken as the first energy at which ε₁ rises through zero with an ε₂ under 2, or under 5 if that zero is sharp. The strongest peak of energy loss can lie far higher. Over 8 eV ε₁ often grazes zero, so the plasmon can be many eV wide, and another zero could have counted. Its energy hasn't been tested against measurement."], "structure": {"cell": {"a": 3.055, "c": 13.717}, "sites": [["Ti", "4f", "1/3", "2/3", 0.5834], ["Al", "2c", "1/3", "2/3", 0.25], ["C", "2a", 0, 0, 0]], "relaxed_in": "r²SCAN", "starting_structure": "a calculated one from the Materials Project"}, "values": {"unscreened_plasma_energy_of_free_electrons_eV": 3.96, "least_unscreened_plasma_energy_over_polarisations_eV": 2.2, "polarisation_of_plasmon_and_onset": "across c", "lowest_plasmon_eV": 16.83, "interband_onset_eV": null, "reflectance_percent": {"450 nm": 48, "550 nm": 44, "633 nm": 43, "650 nm": 44}, "permittivity_at_633_nm": {"ε1": 5.6, "ε2": 15}, "dip_in_reflectance": {"wavelength_nm": 630, "reflectance_percent": 43}, "interband_ε2": {"0.5 eV": 25, "0.75 eV": 27, "1 eV": 23, "1.25 eV": 22, "1.5 eV": 17, "2 eV": 15, "3 eV": 15, "5 eV": 11}, "colour_CIELAB": {"L*": 72, "a*": 1, "b*": -3, "C*": 4}, "sunlight_absorbed_by_an_opaque_piece_percent": 49, "daylight_through_a_10_nm_film_percent": 29, "width_of_hyperbolic_range_eV": 0.0, "absorption_of_a_small_sphere_in_water_um2_per_um3": {"400 to 700 nm": 13, "700 to 1350 nm": 6.4}, "mean_interband_ε2_from_800_to_2500_nm": 23}, "ground_state": {"method": "r²SCAN", "program": "dft", "energy_above_hull_meV_per_atom": 0, "magnetic_order": "none"}, "notes_on_the_results": {"notes": ["The free electrons' plasma energy is 3.96 eV (4.6 across c and 2.2 along c). The plasmon is given for light polarised across c, where the crystal conducts best. That polarisation's ε₁ first rises through zero at 1.64 eV, but with an ε₂ of 13 that is too damped to count as a plasmon. The lowest zero that is sharp, or has little loss, is the plasmon at 16.83 eV.", "Up to 8 eV, the mean ε₂ of the transitions between bands has local peaks of 27 at 0.7 eV, 18 at 2.7 eV, 17 at 4.4 eV and 13 at 6.4 eV. For light polarised across c, the ε₂ of the transitions between bands is already over 1 at 0.3 eV, the lowest energy that is looked at, so no onset is given. A clear window, in which it stays under 1 just above the plasmon, is looked for only where the plasmon lies under 5 eV.", "At 633 nm, by axis, ε is 5.3 + 11i across c and 6.3 + 24i along c. Depending on the polarisation, it reflects 39% across c and 53% along c, a contrast of 15 points by the unrounded values.", "Between 0.5 and 5 eV, a small sphere of it in water absorbs with its most prominent peak at 4.08 eV, where its cross-section for each volume is 28 μm² per μm³ and ε is 3.8 + 10i for the polarisation that absorbs most. By 5 eV that cross-section has risen further, to 49. The sphere's plasmon needs ε₁ near −3.5 and a small ε₂.", "From 0.35 eV to 1.63 eV, ε₁ is negative for one polarisation and positive for another, and that is the widest of several such stretches. But to count as hyperbolic it has to be larger in size than ε₂ in both, and no such range is 0.05 eV wide. Within that stretch it comes nearest at 0.69 eV, where ε is −14 + 35i across c and 10 + 25i along c."]}, "run_times": {"this_property": ["r²SCAN single point with independent-particle optics (8 atoms, 784 k-points, 55 empty bands): 7.0 min on 4 vCPUs (AMD EPYC)."]}}